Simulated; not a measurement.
{"formula": "Sr2LaNpP4", "space_group": "P2/m", "property": "band gap", "method": {"name": "HSE06, without phonons or spin–orbit coupling", "program": "dft", "known_error": "In our tests HSE06 closed several narrow gaps, of up to 0.3 eV, and an optical one of 0.75 eV. A zero can also be false where the real crystal has a lower symmetry."}, "notes": ["The run keeps the crystal's symmetry, so it could miss a gap that needs orbitals or charges to order.", "The remaining notes are on the crystal's structure and ground state.", "A partly filled 5f shell has several states in r²SCAN, and a calculation can end in one that is up to 0.1 eV per atom above the lowest, with another gap and another ranking of the magnetic orders. In our tests, r²SCAN's volumes for metals with moments on uranium, plutonium or americium ran from 6% too small to 15% too large.", "The ground state's moments on neptunium are the spins alone, without the orbital moments that spin–orbit coupling brings. The real moments on neptunium, and their order, may be quite different, and in many such metals they vanish.", "DFT can miss strong correlation in the 5f bands of neptunium, so the real states at the Fermi level may be quite different.", "r²SCAN+rVV10 can give a metal moments that are too large, or that the real one lacks, and can choose the wrong order."], "values": {"band_gap_eV": 0.0}, "structure": {"cell": {"a": 7.306, "b": 4.234, "c": 7.355, "beta": 109.22}, "sites": [["Sr", "1a", 0, 0, 0], ["Sr", "1e", 0.5, 0.5, 0], ["La", "1f", 0, 0.5, 0.5], ["Np", "1g", 0.5, 0, 0.5], ["P", "2m", 0.2633, 0, 0.7225], ["P", "2n", 0.2776, 0.5, 0.2841]], "relaxed_in": "r²SCAN+rVV10", "starting_structure": "a calculated one from the Alexandria database"}, "ground_state": {"method": "r²SCAN+rVV10", "program": "dft", "energy_above_hull_meV_per_atom": 68, "band_gap_eV": 0.0, "band_gap_with_spin_orbit_eV": 0.0, "magnetic_order": "antiferromagnetic"}, "run_times": {"this_property": ["HSE06 single point with band energies, 4 runs (16 atoms, 40 k-points, bands at 4 k-points, spin-polarised): 9.1 to 23 min each on 32 vCPUs (Intel Xeon), summing to 58 min.", "PBEsol+U single point, 4 runs (16 atoms, 6 k-points, spin-polarised): 24 s to 3.6 min each on 4 vCPUs (Intel Xeon), summing to 6.0 min.", "PBEsol+U search for the lowest filling of the orbitals (16 atoms, 6 k-points, spin-polarised, light settings): 1.9 min on 4 vCPUs (Intel Xeon).", "Together these used 32 vCPU-hours."]}}